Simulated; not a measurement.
{"formula": "Zr5Co2Au2", "space_group": "Cmce", "property": "plasma frequency and Fermi velocity", "method": {"name": "r²SCAN", "program": "The DFT code and BoltzTraP2 26.3.1", "known_error": "In our tests on 28 metals, its plasma frequencies missed the measured ones by 13% in the median and were mostly too high, most of all in the magnets Fe and FeSn, at 1.7 and 2.6 times the measured."}, "notes": ["BoltzTraP2 interpolated the bands from 707 irreducible k-points. The sums over the Fermi surface are at 300 K, without spin–orbit coupling. The plasma frequency is Drude's, unscreened. All electrons are taken to have one mean free path λ, which isn't calculated. Correlations that make electrons heavier are left out.", "The remaining notes are on the crystal's structure and ground state.", "r²SCAN puts the magnetic metals Cr, Fe and Co too low in energy beside many of their compounds, so one that has been made can seem unstable, most of all where that element is among its competing phases."], "values": {"plasma_frequency_eV": 2.05, "rms_fermi_velocity_1e5_m_per_s": 1.86, "resistivity_times_mean_free_path_1e-16_ohm_m2": 24.2, "lowest_plasma_frequency_eV": 1.66, "highest_plasma_frequency_eV": 2.41, "resistivity_times_mean_free_path_along_best_axis_1e-16_ohm_m2": 18.7, "resistivity_times_mean_free_path_along_worst_axis_1e-16_ohm_m2": 36.1}, "structure": {"cell": {"a": 14.953, "b": 6.501, "c": 7.081}, "sites": [["Zr", "4a", 0, 0, 0], ["Zr", "16g", 0.1244, 0.1708, 0.3233], ["Co", "8f", 0, 0.1269, 0.6381], ["Au", "8d", 0.2163, 0, 0]], "relaxed_in": "r²SCAN", "starting_structure": "a calculated one from the Alexandria database"}, "ground_state": {"method": "r²SCAN", "program": "dft", "energy_above_hull_meV_per_atom": 96, "magnetic_order": "none"}, "notes_on_the_results": {"notes": ["The plasma frequency is 2.41 eV along c, 2.00 along a and 1.66 along b, with a root mean square of 2.05. On their own k-mesh, these sums have 0.89 states per eV and atom at the Fermi level.", "The resistivity times λ is 18.7 × 10⁻¹⁶ Ω m² along c, 23.2 along a and 36.1 along b, with a harmonic mean of 24.2."]}, "run_times": {"this_property": ["r²SCAN single point with band energies, 7 runs (18 atoms, 144 k-points): from 13 s (bands at 115 k-points) to 2.1 min (bands at 318 k-points) on 16 vCPUs, summing to 7.3 min.", "BoltzTraP2, band interpolation and Boltzmann transport, 4 runs (18 atoms, 12 bands): from 3 s (51 irreducible k-points) to 5 s (707 irreducible k-points) on 4 vCPUs (AMD EPYC), summing to 15 s.", "Together these used 2.0 vCPU-hours."]}}